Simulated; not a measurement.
{"step": "MoOCl4* + Si* → MoOCl3* + SiCl*", "face": "Mo(321)", "about": "Part of a network of reactions for the thermal atomic layer deposition of Mo on itself. The slab was cut from the crystal at rev-vdW-DF2's lattice (a = 3.149 Å), and is 8.2 Å thick, with its lowest 45% of atoms held. It has narrow (110) terraces, between close-packed steps. In rev-vdW-DF2's tests of this slab with Cl, CO and an adatom, a finer k-mesh than the energies' moved an energy of adsorption by up to 0.02 eV (0.9%), a wider cell (where the site was the same) by 0.010 eV (0.5%), and more held layers by 0.007 eV (0.4%), where the percentages are of those energies' mean size.", "method": "Plane-wave PAW DFT in our DFT code. rev-vdW-DF2 made the structures and vibrations, from starts that learned potentials proposed, and r²SCAN+rVV10, optB88-vdW and RPBE are single points on those structures. optB88-vdW is close kin to rev-vdW-DF2, so their agreement shows little, and RPBE has no dispersion, so it binds large fragments too weakly. A star marks what is adsorbed. Each fragment is alone in its cell on a clean face, where a film that grows is crowded and rough. Energies are electronic, with no zero-point energy unless they say so. The slab is Mo66, with its lowest 30 atoms held, in a cell of 1.11 nm² by 25 Å, with a dipole correction. Its k-mesh is 2×2 shifted for structures and 3×3 for energies, which are extrapolated from a Gaussian smearing of 0.2 eV. Each energy had a search for lower electronic states. rev-vdW-DF2's also tested for a magnet, and the other methods have spin only where it found one. Wavenumbers are with the slab held still, so by the reduced mass the stretch of a bond to one of its atoms is too low, by up to about half where that atom is much the lighter. Reactants and products are each at their lowest found, and apart, from runs that aren't among those timed here. For a metal complex that any cycle doses, a whole silane, H2, O2, O3 and N2O, that is only among the forms in which it lands from the gas. Atoms count as bonded within 1.22 times the sum of their covalent radii plus 0.1 Å, and hollows of different stacking aren't told apart.", "search": "The learned potential PET-MAD began 36 scans and 80 guesses with the bonds half made, and refined the lowest, which it also tried at 24 other places. Another learned potential climbed from 32 copies of the lowest tops. DFT tried 2 of the lowest paths, and a lower one may exist. Moves between sites and conformers are taken to be faster than the step. One calculator jumped between all these structures, which is the likely cause of any warning on its trajectory's energy.", "known_errors": ["Against 15 barriers of small molecules on Ru, Rh, Ir and NiAl, derived from measurements (three are those of functionals that match molecular beams, one of them RPBE), the mean absolute error was 0.41 eV (46% of the mean size) in rev-vdW-DF2, 0.50 (55%) in r²SCAN+rVV10, 0.35 (39%) in optB88-vdW and 0.16 (18%) in RPBE. On average rev-vdW-DF2 put the 7 from the gas 0.56 eV (77%) too low, the 5 splittings on the surface 0.29 eV (31%) too low and the 3 recombinations 0.28 eV (22%) too high. In rev-vdW-DF2, 29 differences between them of over 0.2 eV (0.87 on average) were 58% off, and 86% had the right sign. So rev-vdW-DF2 missed our pass mark (0.2 eV and 25%, with differences under 50% off and 85% right in sign). RPBE met it. Trends between faces are barely tested. No measured case had a halogen, a precursor or a large ligand, or was on Mo or a silicide.", "In all 26 whole reactions that were checked against tabulated enthalpies (of metal halides, carbonyls and RuO₄), all four methods put the way from the gaseous precursor to the film too far uphill, by a mean 1.6 to 1.9 eV a molecule (47% to 57% of the mean size). Their spread doesn't show this error, and how it's shared among the steps is unknown.", "A random 162 steps were searched again on PET-MAD alone, about three times as hard and from another seed. In rev-vdW-DF2 its top was over 0.1 eV lower (about 14% of a typical barrier) in 24, and that much higher in 11. Only 10 of the lower ones were converged saddles that lead to the products, and those were at most 0.5 eV lower.", "As a test of the program alone, VASP made r²SCAN+rVV10 single points on the same structures for 1099 steps of smaller fragments without spin. Its barriers differed from our DFT code's by a mean 0.004 eV (0.6% of their mean size), and by at most 0.03."], "outcome": "On the lowest proposed path DFT couldn't converge this step's saddle, so the barrier is only an estimate, which may be too high or too low. The top is no stationary point: DFT relaxed it with its reacting coordinates held where PET-MAD's path was highest, and with springs on any other bond within the adsorbate that was about to part. ", "reaction_energy_eV": {"rev-vdW-DF2": -0.23, "r²SCAN+rVV10": -0.26, "optB88-vdW": -0.24, "RPBE": -0.49, "range": "0.26 eV, 85% of their mean size (0.03 eV without RPBE)", "signs": "agree"}, "in_rev-vdW-DF2": {"apart": {"MoOCl4*": "Mo to 4 Mo; Cl to 2 Mo (×3); O to 3 Mo", "Si*": "Si to 6 Mo", "MoOCl3*": "Mo to 5 Mo; Cl to 3 Mo; Cl to 2 Mo; Cl to 1 Mo; O to 2 Mo", "SiCl*": "Si to 6 Mo"}, "at_the_top": {"bonds_to_the_slab_Å": {"Mo1–Mo(s)": [2.56, 2.62, 2.65, 3.04], "Cl2–Mo(s)": [2.42, 2.62], "Cl3–Mo(s)": [2.49, 2.51, 2.87], "Cl5–Mo(s)": [2.51, 2.58], "O6–Mo(s)": [2.04, 2.13, 2.22], "Si7–Mo(s)": [2.51, 2.56, 2.77, 2.85, 2.98, 3.13]}, "own_bonds_Å": {"Mo1–Cl2": 2.65, "Mo1–Cl4": 2.36, "Mo1–Cl5": 2.62, "Mo1–O6": 1.99}, "bader_charge_e": -2.57, "bader_charges_e": {"Mo1": 1.0, "Cl2": -0.57, "Cl3": -0.57, "Cl4": -0.56, "Cl5": -0.54, "O6": -1.11, "Si7": -0.23}, "work_function_eV": {"clean": 4.45, "with_it": 5.11}, "d_band_centre_of_the_bonded_atoms_when_clean_eV": -0.19, "largest_move_of_a_slab_atom_Å": 0.24, "wavenumbers_cm-1": "42i 45 87 103 113 127 137 143 164 180 191 202 209 233 252 266 276 282 330 399 593", "structure_Å": "Mo1 0.00 0.00 0.95; Cl2 -0.22 -2.37 2.11; Cl3 4.16 -0.25 1.68; Cl4 1.23 0.64 2.86; Cl5 -2.36 0.00 2.07; O6 -0.56 1.81 0.34; Si7 3.38 -2.75 0.73; Mo(s) 0.30 -0.90 -1.53; Mo(s) -1.69 0.98 -1.38; Mo(s) 1.28 1.57 -0.71; Mo(s) -1.80 -1.63 0.15; Mo(s) 0.42 -3.53 0.08; Mo(s) 3.20 -0.35 -0.64; Mo(s) 4.17 2.12 0.06; Mo(s) -3.90 0.10 0.10; Mo(s) -0.74 3.58 -0.66; Mo(s) 2.27 -2.71 -1.57; Mo(s) 4.30 -4.58 -1.44; Mo(s) 5.31 -2.23 -0.78; Mo(s) 2.31 -5.31 0.06"}}, "notes": ["Another path has a saddle in rev-vdW-DF2, at +1.38 eV from this top.", "Past the top further bonds part, to give MoOCl2* + SiCl* + Cl*, so the path doesn't end at the equation's products, and any backward rate follows only from detailed balance."], "run_times": ["a search for a fragment's poses with the learned potential PET-MAD (72 atoms): 441 s on 16 vCPUs (AMD EPYC).", "a search for a step's saddles with the learned potential PET-MAD (73 atoms): 2,340 s on 16 vCPUs (AMD EPYC).", "rev-vdW-DF2 search for a saddle and its ends in our DFT code, with the learned potential PET-MAD choosing the steps, 2 runs (73 atoms): 3,140 to 4,022 s each on 16 vCPUs (AMD EPYC, Intel Xeon).", "rev-vdW-DF2 relaxation of a slab in our DFT code (66 atoms): 29 s on 16 vCPUs (AMD EPYC).", "rev-vdW-DF2 single point on a slab in our DFT code, with a search for lower electronic states, 3 runs (66 to 73 atoms): 16 to 1,264 s each on 16 vCPUs (AMD EPYC, Intel Xeon).", "r²SCAN+rVV10 single point on a slab in our DFT code, with a search for lower electronic states, 2 runs (66 to 73 atoms): 117 to 143 s each on 16 vCPUs (AMD EPYC).", "optB88-vdW single point on a slab in our DFT code, with a search for lower electronic states, 2 runs (66 to 73 atoms): 36 to 55 s each on 16 vCPUs (AMD EPYC).", "RPBE single point on a slab in our DFT code, with a search for lower electronic states, 2 runs (66 to 73 atoms): 34 to 71 s each on 16 vCPUs (AMD EPYC, Intel Xeon).", "searches for saddles and their ends with a learned potential, and not DFT (73 atoms): 20 s on one shared H100.", "rev-vdW-DF2 force constants of an adsorbate by finite differences in our DFT code, 2 runs (73 atoms): 285 to 548 s each on 16 vCPUs (AMD EPYC)."]}